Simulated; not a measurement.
{"formula": "AgCuZnSiTe4", "space_group": "I-4", "property": "piezoelectric response", "method": {"name": "r²SCAN+rVV10, from the Berry phases and stresses of strained cells, the Born charges and the vibrations at Γ, at 0 K, with the response to a field in r²SCAN", "program": "dft", "known_error": "In our tests of r²SCAN on three crystals like wurtzite, d₃₃ was 2 to 20% from the measured one, and a soft crystal's coefficients, or those whose electrons' and atoms' parts largely cancel, can be much further off."}, "notes": ["The coefficients are the independent ones of one domain, in Voigt's notation, with x along a and y in the plane of a and b. e is for a held strain, and d for a free crystal.", "The remaining notes are on the crystal's structure and ground state.", "The ground state's two gaps alone don't show whether spin–orbit coupling has inverted the bands.", "r²SCAN+rVV10 puts Cu's and Ag's filled d levels too high, so such a compound's gap is typically 0.6 to 1.1 eV too narrow, and can close.", "With spin–orbit coupling a gap in r²SCAN+rVV10 is usually too narrow, unless the bands are inverted, so it needn't be nearer the real one than the gap without."], "caution": "Some of these results are doubtful; see the notes after them.", "values": {"largest_longitudinal_e_C_per_m2": 0.04, "largest_longitudinal_d_pC_per_N": 0.9, "largest_shear_d_pC_per_N": 2.4, "size_of_hydrostatic_d_pC_per_N": 0.0, "largest_longitudinal_g_mV_m_per_N": 7.6, "largest_thickness_coupling_k2_percent": 0.0, "largest_shear_thickness_coupling_k2_percent": 0.1, "largest_clamped_film_e31f_C_per_m2": 0.06, "largest_harvesting_figure_GPa": 0.0, "e_C_per_m2": {"e14": -0.02, "e15": -0.02, "e31": -0.02, "e36": -0.05}, "d_pC_per_N": {"d14": -0.8, "d15": -0.6, "d31": -0.7, "d36": -2.0}, "elastic_constants_GPa": {"C11": 73.2, "C12": 45.3, "C13": 46.4, "C33": 73.5, "C44": 28.8, "C66": 28.0, "C16": -0.3}}, "structure": {"cell": {"a": 6.038, "c": 12.176}, "sites": [["Ag", "2a", 0, 0, 0], ["Cu", "2b", 0, 0, 0.5], ["Zn", "2c", 0, 0.5, 0.25], ["Si", "2d", 0, 0.5, 0.75], ["Te", "8g", 0.228, 0.2461, 0.6266]], "relaxed_in": "r²SCAN+rVV10", "starting_structure": "a calculated one from the Open Quantum Materials Database"}, "ground_state": {"method": "r²SCAN+rVV10", "program": "dft", "energy_above_hull_meV_per_atom": 28, "magnetic_order": "none"}, "notes_on_the_results": {"notes": ["The longitudinal e is largest in size along (x, y, z) = (0.70, 0.42, 0.58), at −0.04 C/m². Of that, −0.59 comes from the electrons with the atoms held, and +0.55 from the atoms' shifts.", "A plate's most nearly longitudinal thickness vibration has a coupling k² of under 0.1%, however the plate is cut. A shear thickness vibration's k² is up to 0.1%, with the normal along (x, y, z) = (0.20, 0.68, 0.71). Its motion is along (x, y, z) = (0.97, −0.18, −0.16), with an e of 0.04 C/m² in size and a stiffness at zero field of 26.6 GPa. The static permittivity along that normal is 12.5.", "In a film that its substrate holds in the plane, the transverse coefficient e₃₁,f, which is the charge on its faces for a stretch in the plane, is up to 0.06 C/m² in size, with the film's normal along c. With that normal, e₃₁,f is −0.06 C/m² for a stretch along (x, y, z) = (0.81, 0.58, 0.00), against +0.06 for one across that. Of the −0.06, −0.49 comes from the electrons with the atoms held, and +0.43 from the atoms' shifts. The harvesting figure e₃₁,f²/ε is under 0.1 GPa.", "In size, the largest longitudinal d is 0.9 pC/N, along (x, y, z) = (0.73, 0.37, 0.58). The largest voltage coefficient g of a plate with electrodes on its faces, which is d over the free crystal's permittivity, both along its normal, is 7.6 mV m/N, along (x, y, z) = (0.72, 0.37, 0.59). The largest shear coefficient of any cut is 2.4 pC/N in size, with the field along c, and the shear in the plane normal to the field. The crystal isn't polar, so an equal pressure on all sides gives no polarisation.", "No total e here reaches 0.1 C/m², and two programs' values can differ by 0.02 C/m², so e and the figures that follow from it are rough.", "Spin–orbit coupling may invert the bands, and these values, which leave it out, could then be far off."]}, "run_times": {"this_property": ["r²SCAN+rVV10 finite-difference Γ-point phonons with their ground state (8 atoms, 200 k-points): 1.8 min on 16 vCPUs (AMD EPYC).", "r²SCAN DFPT permittivity and Born charges with their ground state (8 atoms, 200 k-points, further k-points of its own for the field's response): 10 min on 16 vCPUs (Intel Xeon).", "r²SCAN+rVV10 single point with Berry-phase polarisation, 5 runs (8 atoms, 8×8×8 k-mesh): 53 s to 1.9 min each on 16 vCPUs (AMD EPYC), summing to 6.6 min.", "Together these used 4.9 vCPU-hours."]}}